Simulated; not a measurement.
{"formula": "CaV2O6", "space_group": "C2/m", "property": "orbital make-up of the electronic states", "method": {"name": "r²SCAN, with Löwdin's projections of the states", "program": "our DFT code", "known_error": "In our tests on 61 crystals, our DFT code and VASP agreed within 0.05 eV on a centre and 1 point on a share nine times in ten, but another choice of orbitals often changes a share by 10 to 60% of itself, and typically moves a centre by 0.1 eV, or by 0.3 for an early metal's d and 0.7 for a metal's p."}, "notes": ["Our DFT code projects the states on free atoms' orbitals, made orthogonal by Löwdin's method, and our own script averages over energy, so counts and shares are approximate.", "A shell's centre is the mean energy of the middle 80% of its filled states, over all its element's atoms, and its marks are the means around their 10% and 90% points. Its count includes its share of the bonds, so a formally empty shell has one too.", "What a shell has below the lowest energy that is counted, as in the 2s bands of N, O and F, is left out, so its count can be short.", "Energies are from the valence-band top, and states are counted down to −12 eV. A shell may have gaps between its marks, so its centre is a mean and needn't be a level. Weight in a distant band can pull a mark far out, and the centre too.", "The shares of the highest filled and the lowest empty state are means over any states that are degenerate with them. Those within 0.3 eV can differ, since a flatter band nearby can outweigh that state.", "The rest of the states lies in shells that aren't named, such as most elements' outer s, or in no orbital, as between the atoms. Most metals' empty p shells aren't projected on, so their neighbours' counts and shares take in part of that weight.", "The empty d shell of Ca is projected on for the shares, and not for the counts.", "The d shell of Ca is wide enough to take in part of the neighbours' states, so its weight in the filled states can be too high.", "The remaining notes are on the crystal's structure and ground state.", "A crystal with this formula and space group has been made, but this one began from another, predicted structure, and needn't have the same arrangement of atoms.", "In our tests on thirteen oxides of pentavalent V, the gap in r²SCAN was from 13% narrower than the measured one to 30% wider, and more often wider."], "caution": "The crystal's structure or ground state is in some doubt; see the notes after the results.", "structure": {"cell": {"a": 10.111, "b": 3.636, "c": 7.131, "beta": 103.51}, "sites": [["Ca", "2a", 0, 0, 0], ["V", "4i", 0.2362, 0, 0.6712], ["O", "4i", 0.0901, 0, 0.7282], ["O", "4i", 0.246, 0, 0.3964], ["O", "4i", 0.36, 0, 0.874]], "relaxed_in": "r²SCAN", "starting_structure": "a calculated one from the Alexandria database"}, "values": {"filled_shells": {"V 3d": {"electrons_per_atom": 2.9, "centre_eV": -2.93, "lower_mark_eV": -4.4, "upper_mark_eV": -1.6}, "O 2p": {"electrons_per_atom": 4.8, "centre_eV": -1.91, "lower_mark_eV": -3.9, "upper_mark_eV": -0.3}}, "shares_within_0.3_eV_of_the_valence_band_top_percent": {"O 2p": 98, "V 3d": 1, "Ca 3d": 1, "the rest": 1}, "shares_within_0.3_eV_of_the_conduction_band_bottom_percent": {"V 3d": 77, "O 2p": 18, "Ca 3d": 2, "the rest": 3}, "shares_of_the_highest_filled_state_percent": {"O 2p": 99, "the rest": 1}, "shares_of_the_lowest_empty_state_percent": {"V 3d": 79, "O 2p": 15, "Ca 3d": 2, "the rest": 4}}, "ground_state": {"method": "r²SCAN", "program": "our DFT code", "energy_above_hull_meV_per_atom": 0, "magnetic_order": "none"}, "notes_on_the_results": {"notes": ["The remaining notes are on the crystal's structure and ground state.", "Only estimates put some other structures of this formula higher, so one may still be lower. They rest partly on stored DFT results in our DFT code's r²SCAN and our DFT code's r²SCAN+rVV10, shifted by a fit to the scale of our DFT code's r²SCAN, and partly on a structure that a learned potential relaxed, and DFT didn't."]}, "run_times": {"this_property": ["Our DFT code, r²SCAN single point with density of states, 2 runs (9 atoms, 256 k-points, 2,048-point k-mesh for the density of states): 13 to 18 s each on 16 vCPUs (AMD EPYC).", "Of these, the runs added for the analysis of the shells (methods run: r²SCAN) used 4.8 vCPU-minutes.", "Of these, the runs added for the analysis of the band edges (methods run: r²SCAN) used 3.5 vCPU-minutes.", "A calculation may also rest on runs that weren't added for it."]}}